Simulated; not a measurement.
{"material": "amorphous Ga₀.₈Ta₀.₂O₁.₇ on GaN", "family": "amorphous insulators on GaN and silicon carbide", "design": {"channel": "GaN", "host": "Ga", "guest": "Ta", "share": 0.2, "nitrogen": 0}, "what": "one periodic stack of amorphous Ga₀.₈Ta₀.₂O₁.₇ and GaN(0001), with two interfaces", "formula": "Ga155Ta9H18N120O84", "method": "Quenched from the melt with the learned potential PET-MAD, and partly relaxed in r²SCAN with the channel's inner planes held. The barriers use this stack's line-up, HSE06 edges for the channel, and dielectric-dependent PBE0 edges for the vibrating glass. The channel is two mirrored halves, whose backs are capped with hydrogen and face each other across a gap.", "check_against_measurements": {"summary": "Barriers for holes were compared with 18 photoemission values from three groups, mostly of simple oxides on GaN. A change of insulator within one group's values was 0.63 eV off, against 1.03 eV for predicting no change, but among the metal oxides alone it was hardly better than predicting no change. Barriers for electrons failed the same check (1.6 eV off, no better than no change), and oxynitrides, the interface's own dipole and the other properties are unchecked.", "properties": {"barrier for holes": {"bar": "missed, with an error in a change of 0.63 eV, where 0.5 was allowed and predicting no change gives 1.03", "least_change_taken_as_resolved": "0.65 eV"}}, "failed": {"barrier for electrons": "an error in a change of 1.63 eV, against a bar of 0.50 and 1.60 for predicting no change"}}, "known_limit": "Against 12 measured cases on GaN and SiC, ten of this method's conduction edges were within about 0.8 eV, as often high as low. MgO's was about 3 eV too low, and that of an oxide of Al and Ti 1.5 eV too high. So a change in the barrier for electrons between insulators was no better than predicting none.", "caveats": ["By our own rule, a cell is partly crystallised if its cations' strongest Bragg peak is over half a perfect crystal's. Glassy ones have 0.15 to 0.4 of it, and some lie between.", "The hybrid's gaps of these glasses can miss those of real films by about 2 eV either way. Silica's is 9.9 eV against a measured 8.9 (Afanas'ev and Stesmans, 2000), and MgO's barriers on GaN are 2.3 eV for holes and 0.1 for electrons, against a measured 1.2 and 2.8 (Supardan and colleagues, 2019)."], "against_photoemission": "This very pair wasn't compared. In the check's Ga₂O₃ on GaN, the insulator's conduction edge over the channel's valence edge is 0.38 eV below one group's measured value, and the barrier for holes is within 0.1 eV of one group's measured value. This design may miss by another amount.", "quench_ps": 13.8, "partly_crystallised": false, "strongest_bragg_peak_of_the_cations": 0.231, "barriers_ev": {"electrons": 0.985, "holes": 1.345}, "r2scan_gap_at_one_k_point_ev": 2.292, "largest_force_left_ev_angstrom": 0.278, "structure_from_learned_potential": {"lattice_angstrom": [[9.567, 5.524, 0.0], [-9.567, 5.524, 0.0], [0.0, 0.0, 46.156]], "sites_fractional": [["Ga", 0.9982, 0.4992, 0.6061], ["Ga", 0.1625, 0.8352, 0.608], ["Ga", 0.9938, 0.9993, 0.6088], ["Ga", 0.1646, 0.3363, 0.6073], ["Ga", 0.3286, 0.6662, 0.6065], ["Ga", 0.3314, 0.169, 0.6081], ["Ga", 0.4959, 0.4971, 0.6091], ["Ga", 0.6611, 0.8343, 0.609], ["Ga", 0.4978, 0.0006, 0.6074], ["Ga", 0.6661, 0.3368, 0.6087], ["Ga", 0.8348, 0.6679, 0.6087], ["Ga", 0.8314, 0.1669, 0.6071], ["N", 0.1636, 0.6699, 0.5937], ["N", 0.3313, 0.0018, 0.5945], ["N", 0.1626, 0.166, 0.5949], ["N", 0.3321, 0.5004, 0.5931], ["N", 0.4955, 0.8339, 0.5934], ["N", 0.4972, 0.3335, 0.5942], ["N", 0.6652, 0.6666, 0.5962], ["N", 0.8283, 0.9974, 0.5938], ["N", 0.6644, 0.1682, 0.5943], ["N", 0.8333, 0.503, 0.5933], ["N", 0.9972, 0.8357, 0.5941], ["N", 0.9973, 0.3321, 0.5931], ["Ga", 0.1664, 0.6674, 0.5515], ["Ga", 0.3332, 0.0003, 0.5519], ["Ga", 0.1659, 0.1663, 0.5521], ["Ga", 0.3335, 0.4999, 0.5515], ["Ga", 0.4997, 0.8335, 0.5515], ["Ga", 0.4999, 0.3336, 0.552], ["Ga", 0.6665, 0.6666, 0.5527], ["Ga", 0.8326, 0.9992, 0.5518], ["Ga", 0.6665, 0.1672, 0.5519], ["Ga", 0.8331, 0.5005, 0.5516], ["Ga", 0.9994, 0.8336, 0.5519], ["Ga", 0.9998, 0.3329, 0.5512], ["N", 0.0, 0.5, 0.5377], ["N", 0.1667, 0.8333, 0.5377], ["N", 0.0, 0.0, 0.5377], ["N", 0.1667, 0.3333, 0.5377], ["N", 0.3333, 0.6667, 0.5377], ["N", 0.3333, 0.1667, 0.5377], ["N", 0.5, 0.5, 0.5377], ["N", 0.6667, 0.8333, 0.5377], ["N", 0.5, 0.0, 0.5377], ["N", 0.6667, 0.3333, 0.5377], ["N", 0.8333, 0.6667, 0.5377], ["N", 0.8333, 0.1667, 0.5377], ["Ga", 0.0, 0.5, 0.4953], ["Ga", 0.1667, 0.8333, 0.4953], ["Ga", 0.0, 0.0, 0.4953], ["Ga", 0.1667, 0.3333, 0.4953], ["Ga", 0.3333, 0.6667, 0.4953], ["Ga", 0.3333, 0.1667, 0.4953], ["Ga", 0.5, 0.5, 0.4953], ["Ga", 0.6667, 0.8333, 0.4953], ["Ga", 0.5, 0.0, 0.4953], ["Ga", 0.6667, 0.3333, 0.4953], ["Ga", 0.8333, 0.6667, 0.4953], ["Ga", 0.8333, 0.1667, 0.4953], ["N", 0.1667, 0.6667, 0.4815], ["N", 0.3333, 1.0, 0.4815], ["N", 0.1667, 0.1667, 0.4815], ["N", 0.3333, 0.5, 0.4815], ["N", 0.5, 0.8333, 0.4815], ["N", 0.5, 0.3333, 0.4815], ["N", 0.6667, 0.6667, 0.4815], ["N", 0.8333, 1.0, 0.4815], ["N", 0.6667, 0.1667, 0.4815], ["N", 0.8333, 0.5, 0.4815], ["N", 0.0, 0.8333, 0.4815], ["N", 1.0, 0.3333, 0.4815], ["Ga", 0.1667, 0.6667, 0.4391], ["Ga", 0.3333, 1.0, 0.4391], ["Ga", 0.1667, 0.1667, 0.4391], ["Ga", 0.3333, 0.5, 0.4391], ["Ga", 0.5, 0.8333, 0.4391], ["Ga", 0.5, 0.3333, 0.4391], ["Ga", 0.6667, 0.6667, 0.4391], ["Ga", 0.8333, 1.0, 0.4391], ["Ga", 0.6667, 0.1667, 0.4391], ["Ga", 0.8333, 0.5, 0.4391], ["Ga", 0.0, 0.8333, 0.4391], ["Ga", 1.0, 0.3333, 0.4391], ["N", 0.0, 0.5, 0.4252], ["N", 0.1667, 0.8333, 0.4252], ["N", 0.0, 0.0, 0.4252], ["N", 0.1667, 0.3333, 0.4252], ["N", 0.3333, 0.6667, 0.4252], ["N", 0.3333, 0.1667, 0.4252], ["N", 0.5, 0.5, 0.4252], ["N", 0.6667, 0.8333, 0.4252], ["N", 0.5, 0.0, 0.4252], ["N", 0.6667, 0.3333, 0.4252], ["N", 0.8333, 0.6667, 0.4252], ["N", 0.8333, 0.1667, 0.4252], ["Ga", 0.0, 0.5, 0.3828], ["Ga", 0.1667, 0.8333, 0.3828], ["Ga", 0.0, 0.0, 0.3828], ["Ga", 0.1667, 0.3333, 0.3828], ["Ga", 0.3333, 0.6667, 0.3828], ["Ga", 0.3333, 0.1667, 0.3828], ["Ga", 0.5, 0.5, 0.3828], ["Ga", 0.6667, 0.8333, 0.3828], ["Ga", 0.5, 0.0, 0.3828], ["Ga", 0.6667, 0.3333, 0.3828], ["Ga", 0.8333, 0.6667, 0.3828], ["Ga", 0.8333, 0.1667, 0.3828], ["N", 0.1667, 0.6667, 0.3689], ["N", 0.3333, 1.0, 0.3689], ["N", 0.1667, 0.1667, 0.3689], ["N", 0.3333, 0.5, 0.3689], ["N", 0.5, 0.8333, 0.3689], ["N", 0.5, 0.3333, 0.3689], ["N", 0.6667, 0.6667, 0.3689], ["N", 0.8333, 1.0, 0.3689], ["N", 0.6667, 0.1667, 0.3689], ["N", 0.8333, 0.5, 0.3689], ["N", 0.0, 0.8333, 0.3689], ["N", 1.0, 0.3333, 0.3689], ["H", 0.3333, 1.0, 0.3468], ["H", 0.1667, 0.1667, 0.3468], ["H", 0.3333, 0.5, 0.3468], ["H", 0.5, 0.8333, 0.3468], ["H", 0.6667, 0.6667, 0.3468], ["H", 0.6667, 0.1667, 0.3468], ["H", 0.8333, 0.5, 0.3468], ["H", 0.0, 0.8333, 0.3468], ["H", 1.0, 0.3333, 0.3468], ["Ga", 0.0039, 0.4962, 0.0001], ["Ga", 0.1657, 0.8292, 0.0011], ["Ga", 0.0066, 0.9992, 0.9991], ["Ga", 0.1672, 0.3308, 0.0024], ["Ga", 0.3345, 0.6672, 0.9997], ["Ga", 0.3367, 0.1665, 0.9999], ["Ga", 0.504, 0.4988, 0.9999], ["Ga", 0.6614, 0.8328, 0.999], ["Ga", 0.5007, 0.9997, 0.0019], ["Ga", 0.6653, 0.3282, 0.9979], ["Ga", 0.8363, 0.6703, 0.0011], ["Ga", 0.8359, 0.1652, 0.0012], ["N", 0.167, 0.6629, 0.0145], ["N", 0.3324, 0.9985, 0.0137], ["N", 0.1701, 0.1652, 0.0146], ["N", 0.3368, 0.5002, 0.0128], ["N", 0.4989, 0.8323, 0.0148], ["N", 0.5038, 0.333, 0.0137], ["N", 0.6668, 0.6679, 0.0137], ["N", 0.835, 0.996, 0.0122], ["N", 0.6692, 0.1672, 0.0143], ["N", 0.8338, 0.4979, 0.0113], ["N", 0.002, 0.8334, 0.015], ["N", 0.0004, 0.331, 0.0153], ["Ga", 0.1668, 0.6661, 0.0564], ["Ga", 0.3329, 0.9999, 0.0562], ["Ga", 0.167, 0.1658, 0.0565], ["Ga", 0.3344, 0.5006, 0.0559], ["Ga", 0.5, 0.8329, 0.0565], ["Ga", 0.5008, 0.3333, 0.056], ["Ga", 0.6666, 0.6672, 0.056], ["Ga", 0.8337, 0.9989, 0.0555], ["Ga", 0.6672, 0.1674, 0.0563], ["Ga", 0.8332, 0.4992, 0.0553], ["Ga", 0.0005, 0.8338, 0.0566], ["Ga", 0.9999, 0.3332, 0.0569], ["N", 0.0, 0.5, 0.0701], ["N", 0.1667, 0.8333, 0.0701], ["N", 0.0, 0.0, 0.0701], ["N", 0.1667, 0.3333, 0.0701], ["N", 0.3333, 0.6667, 0.0701], ["N", 0.3333, 0.1667, 0.0701], ["N", 0.5, 0.5, 0.0701], ["N", 0.6667, 0.8333, 0.0701], ["N", 0.5, 0.0, 0.0701], ["N", 0.6667, 0.3333, 0.0701], ["N", 0.8333, 0.6667, 0.0701], ["N", 0.8333, 0.1667, 0.0701], ["Ga", 0.0, 0.5, 0.1125], ["Ga", 0.1667, 0.8333, 0.1125], ["Ga", 0.0, 0.0, 0.1125], ["Ga", 0.1667, 0.3333, 0.1125], ["Ga", 0.3333, 0.6667, 0.1125], ["Ga", 0.3333, 0.1667, 0.1125], ["Ga", 0.5, 0.5, 0.1125], ["Ga", 0.6667, 0.8333, 0.1125], ["Ga", 0.5, 0.0, 0.1125], ["Ga", 0.6667, 0.3333, 0.1125], ["Ga", 0.8333, 0.6667, 0.1125], ["Ga", 0.8333, 0.1667, 0.1125], ["N", 0.1667, 0.6667, 0.1264], ["N", 0.3333, 1.0, 0.1264], ["N", 0.1667, 0.1667, 0.1264], ["N", 0.3333, 0.5, 0.1264], ["N", 0.5, 0.8333, 0.1264], ["N", 0.5, 0.3333, 0.1264], ["N", 0.6667, 0.6667, 0.1264], ["N", 0.8333, 1.0, 0.1264], ["N", 0.6667, 0.1667, 0.1264], ["N", 0.8333, 0.5, 0.1264], ["N", 0.0, 0.8333, 0.1264], ["N", 1.0, 0.3333, 0.1264], ["Ga", 0.1667, 0.6667, 0.1688], ["Ga", 0.3333, 1.0, 0.1688], ["Ga", 0.1667, 0.1667, 0.1688], ["Ga", 0.3333, 0.5, 0.1688], ["Ga", 0.5, 0.8333, 0.1688], ["Ga", 0.5, 0.3333, 0.1688], ["Ga", 0.6667, 0.6667, 0.1688], ["Ga", 0.8333, 1.0, 0.1688], ["Ga", 0.6667, 0.1667, 0.1688], ["Ga", 0.8333, 0.5, 0.1688], ["Ga", 0.0, 0.8333, 0.1688], ["Ga", 1.0, 0.3333, 0.1688], ["N", 0.0, 0.5, 0.1827], ["N", 0.1667, 0.8333, 0.1827], ["N", 0.0, 0.0, 0.1827], ["N", 0.1667, 0.3333, 0.1827], ["N", 0.3333, 0.6667, 0.1827], ["N", 0.3333, 0.1667, 0.1827], ["N", 0.5, 0.5, 0.1827], ["N", 0.6667, 0.8333, 0.1827], ["N", 0.5, 0.0, 0.1827], ["N", 0.6667, 0.3333, 0.1827], ["N", 0.8333, 0.6667, 0.1827], ["N", 0.8333, 0.1667, 0.1827], ["Ga", 0.0, 0.5, 0.2251], ["Ga", 0.1667, 0.8333, 0.2251], ["Ga", 0.0, 0.0, 0.2251], ["Ga", 0.1667, 0.3333, 0.2251], ["Ga", 0.3333, 0.6667, 0.2251], ["Ga", 0.3333, 0.1667, 0.2251], ["Ga", 0.5, 0.5, 0.2251], ["Ga", 0.6667, 0.8333, 0.2251], ["Ga", 0.5, 0.0, 0.2251], ["Ga", 0.6667, 0.3333, 0.2251], ["Ga", 0.8333, 0.6667, 0.2251], ["Ga", 0.8333, 0.1667, 0.2251], ["N", 0.1667, 0.6667, 0.2389], ["N", 0.3333, 1.0, 0.2389], ["N", 0.1667, 0.1667, 0.2389], ["N", 0.3333, 0.5, 0.2389], ["N", 0.5, 0.8333, 0.2389], ["N", 0.5, 0.3333, 0.2389], ["N", 0.6667, 0.6667, 0.2389], ["N", 0.8333, 1.0, 0.2389], ["N", 0.6667, 0.1667, 0.2389], ["N", 0.8333, 0.5, 0.2389], ["N", 0.0, 0.8333, 0.2389], ["N", 1.0, 0.3333, 0.2389], ["H", 0.3333, 1.0, 0.261], ["H", 0.1667, 0.1667, 0.261], ["H", 0.3333, 0.5, 0.261], ["H", 0.5, 0.8333, 0.261], ["H", 0.6667, 0.6667, 0.261], ["H", 0.6667, 0.1667, 0.261], ["H", 0.8333, 0.5, 0.261], ["H", 0.0, 0.8333, 0.261], ["H", 1.0, 0.3333, 0.261], ["O", 0.3505, 0.1944, 0.96], ["Ga", 0.506, 0.344, 0.9376], ["O", 0.1531, 0.6107, 0.696], ["Ga", 0.9921, 0.844, 0.6686], ["Ta", 0.4517, 0.1107, 0.8484], ["Ga", 0.6758, 0.1539, 0.9422], ["Ga", 0.779, 0.0262, 0.7713], ["O", 0.5056, 0.1695, 0.8066], ["O", 0.2431, 0.1431, 0.7492], ["O", 0.9962, 0.4874, 0.6459], ["Ga", 0.2739, 0.604, 0.789], ["O", 0.1809, 0.1951, 0.8029], ["O", 0.3287, 0.6866, 0.9601], ["O", 0.6149, 0.0039, 0.9144], ["O", 0.5117, 0.202, 0.7501], ["Ga", 0.6482, 0.4503, 0.8677], ["Ga", 0.9529, 0.1227, 0.673], ["Ta", 0.6449, 0.7347, 0.8777], ["O", 0.1494, 0.7819, 0.8602], ["O", 0.038, 0.4788, 0.9605], ["O", 0.9633, 0.18, 0.7707], ["O", 0.8472, 0.3066, 0.9152], ["O", 0.2822, 0.386, 0.7435], ["Ga", 0.6209, 0.7236, 0.7743], ["O", 0.6366, 0.0261, 0.7929], ["O", 0.961, 0.2799, 0.6949], ["O", 0.159, 0.4567, 0.9123], ["O", 0.14, 0.2985, 0.9631], ["O", 0.3047, 0.4766, 0.6903], ["O", 0.431, 0.3011, 0.7036], ["Ga", 0.1896, 0.1788, 0.9422], ["O", 0.9674, 0.981, 0.6492], ["O", 0.1341, 0.1785, 0.6892], ["Ga", 0.4653, 0.8485, 0.9392], ["Ga", 0.6551, 0.0177, 0.6666], ["O", 0.475, 0.6256, 0.8968], ["O", 0.2969, 0.7934, 0.9157], ["O", 0.3993, 0.9141, 0.8309], ["O", 0.516, 0.5799, 0.7474], ["O", 0.2703, 0.0474, 0.8316], ["Ta", 0.834, 0.3027, 0.7156], ["Ga", 0.3268, 0.14, 0.7929], ["Ga", 0.8173, 0.3094, 0.8412], ["O", 0.3322, 0.1728, 0.6492], ["Ga", 0.2219, 0.8783, 0.8929], ["O", 0.6393, 0.2951, 0.957], ["O", 0.0793, 0.9242, 0.9067], ["O", 0.5081, 0.7219, 0.7009], ["Ga", 0.1515, 0.4987, 0.6672], ["Ta", 0.3038, 0.3091, 0.6752], ["Ga", 0.8159, 0.6388, 0.7372], ["O", 0.3463, 0.0036, 0.7034], ["O", 0.6799, 0.8725, 0.7476], ["O", 0.9637, 0.2764, 0.8428], ["O", 0.8082, 0.9499, 0.8804], ["O", 0.6155, 0.8278, 0.648], ["O", 0.6182, 0.8062, 0.9588], ["O", 0.9859, 0.9378, 0.7594], ["O", 0.9718, 0.4337, 0.7467], ["Ga", 0.5334, 0.8775, 0.8174], ["Ta", 0.0124, 0.3188, 0.935], ["O", 0.7774, 0.9968, 0.6927], ["O", 0.4673, 0.7055, 0.798], ["Ga", 0.6313, 0.1874, 0.7792], ["O", 0.6812, 0.3715, 0.6468], ["O", 0.237, 0.9438, 0.7789], ["O", 0.3391, 0.3197, 0.9163], ["Ga", 0.4675, 0.6544, 0.6636], ["O", 0.0046, 0.8131, 0.8172], ["Ga", 0.3646, 0.5749, 0.726], ["Ta", 0.1295, 0.2719, 0.8358], ["Ga", 0.8947, 0.8365, 0.7933], ["Ga", 0.8451, 0.4988, 0.6621], ["O", 0.7637, 0.8882, 0.8007], ["O", 0.2705, 0.6389, 0.7496], ["O", 0.2713, 0.4122, 0.8573], ["O", 0.5433, 0.5053, 0.9596], ["O", 0.6577, 0.174, 0.6947], ["O", 0.5, 0.2964, 0.8556], ["Ga", 0.6708, 0.6817, 0.9454], ["Ga", 0.9637, 0.347, 0.7814], ["O", 0.8387, 0.7141, 0.962], ["Ta", 0.1351, 0.9406, 0.7417], ["O", 0.7529, 0.1851, 0.7497], ["O", 0.0358, 0.1673, 0.917], ["O", 0.4628, 0.4894, 0.6488], ["O", 0.1343, 0.7918, 0.9622], ["Ga", 0.3273, 0.0001, 0.6645], ["O", 0.1628, 0.8691, 0.6479], ["O", 0.1759, 0.6789, 0.8045], ["O", 0.9928, 0.6357, 0.9193], ["O", 0.0867, 0.1199, 0.8587], ["O", 0.1454, 0.4151, 0.7973], ["O", 0.8482, 0.4695, 0.701], ["O", 0.4897, 0.0026, 0.6485], ["O", 0.6595, 0.1446, 0.8555], ["Ga", 0.8467, 0.4729, 0.9061], ["O", 0.7491, 0.7321, 0.9097], ["O", 0.1573, 0.3382, 0.6473], ["O", 0.0208, 0.7169, 0.7431], ["O", 0.8169, 0.4474, 0.8644], ["O", 0.7995, 0.7345, 0.7058], ["O", 0.5179, 0.0056, 0.9623], ["O", 0.0542, 0.0014, 0.9601], ["Ga", 0.3123, 0.4503, 0.8962], ["O", 0.0774, 0.9157, 0.7029], ["Ga", 0.6994, 0.8233, 0.7104], ["Ga", 0.1532, 0.2397, 0.765], ["Ga", 0.1579, 0.6559, 0.9402], ["Ta", 0.1839, 0.8358, 0.8216], ["O", 0.8771, 0.6756, 0.649], ["Ga", 0.0057, 0.8202, 0.9414], ["Ta", 0.4722, 0.3776, 0.7475], ["O", 0.6563, 0.4354, 0.9085], ["O", 0.3105, 0.6438, 0.6461], ["O", 0.7655, 0.6789, 0.7739], ["O", 0.8213, 0.1386, 0.6464], ["O", 0.437, 0.3406, 0.7858], ["O", 0.3813, 0.0434, 0.8855], ["Ga", 0.5013, 0.1663, 0.7116], ["Ga", 0.1017, 0.6112, 0.7322], ["O", 0.667, 0.4597, 0.7404], ["Ga", 0.9942, 0.0221, 0.8905], ["Ga", 0.6812, 0.0181, 0.8775], ["O", 0.584, 0.8502, 0.8554], ["O", 0.6641, 0.6135, 0.8536], ["O", 0.8077, 0.324, 0.8013], ["O", 0.8401, 0.1825, 0.9612]]}, "structure_after_r2scan": {"lattice_angstrom": [[9.567, 5.524, 0.0], [-9.567, 5.524, 0.0], [0.0, 0.0, 46.156]], "sites_fractional": [["Ga", 0.9992, 0.4998, 0.6068], ["Ga", 0.1629, 0.8343, 0.6091], ["Ga", 0.9937, 0.9978, 0.6095], ["Ga", 0.1649, 0.3358, 0.6074], ["Ga", 0.3294, 0.6653, 0.6067], ["Ga", 0.3319, 0.1669, 0.6082], ["Ga", 0.4963, 0.4952, 0.6078], ["Ga", 0.6618, 0.831, 0.6074], ["Ga", 0.4973, 0.9995, 0.6076], ["Ga", 0.6673, 0.3363, 0.6089], ["Ga", 0.8356, 0.6676, 0.6086], ["Ga", 0.8314, 0.1659, 0.6066], ["N", 0.1645, 0.6694, 0.594], ["N", 0.3314, 0.0004, 0.5946], ["N", 0.1628, 0.1652, 0.5954], ["N", 0.3318, 0.4995, 0.5929], ["N", 0.4959, 0.8332, 0.5934], ["N", 0.4979, 0.3308, 0.594], ["N", 0.6662, 0.6645, 0.5953], ["N", 0.8295, 0.9966, 0.5936], ["N", 0.664, 0.167, 0.5943], ["N", 0.8346, 0.5028, 0.5936], ["N", 0.9983, 0.8355, 0.5944], ["N", 0.9976, 0.3326, 0.5934], ["Ga", 0.1664, 0.6675, 0.5518], ["Ga", 0.3331, 1.0, 0.552], ["Ga", 0.1659, 0.1662, 0.5524], ["Ga", 0.3332, 0.4998, 0.5513], ["Ga", 0.4995, 0.8335, 0.5514], ["Ga", 0.5, 0.333, 0.5519], ["Ga", 0.6669, 0.6662, 0.5522], ["Ga", 0.8333, 0.9993, 0.5517], ["Ga", 0.6662, 0.1671, 0.552], ["Ga", 0.8334, 0.5005, 0.5517], ["Ga", 0.9998, 0.8338, 0.5521], ["Ga", 0.9999, 0.3334, 0.5513], ["N", 0.0, 0.5, 0.5377], ["N", 0.1667, 0.8333, 0.5377], ["N", 0.0, 0.0, 0.5377], ["N", 0.1667, 0.3333, 0.5377], ["N", 0.3333, 0.6667, 0.5377], ["N", 0.3333, 0.1667, 0.5377], ["N", 0.5, 0.5, 0.5377], ["N", 0.6667, 0.8333, 0.5377], ["N", 0.5, 0.0, 0.5377], ["N", 0.6667, 0.3333, 0.5377], ["N", 0.8333, 0.6667, 0.5377], ["N", 0.8333, 0.1667, 0.5377], ["Ga", 0.0, 0.5, 0.4953], ["Ga", 0.1667, 0.8333, 0.4953], ["Ga", 0.0, 0.0, 0.4953], ["Ga", 0.1667, 0.3333, 0.4953], ["Ga", 0.3333, 0.6667, 0.4953], ["Ga", 0.3333, 0.1667, 0.4953], ["Ga", 0.5, 0.5, 0.4953], ["Ga", 0.6667, 0.8333, 0.4953], ["Ga", 0.5, 0.0, 0.4953], ["Ga", 0.6667, 0.3333, 0.4953], ["Ga", 0.8333, 0.6667, 0.4953], ["Ga", 0.8333, 0.1667, 0.4953], ["N", 0.1667, 0.6667, 0.4815], ["N", 0.3333, 1.0, 0.4815], ["N", 0.1667, 0.1667, 0.4815], ["N", 0.3333, 0.5, 0.4815], ["N", 0.5, 0.8333, 0.4815], ["N", 0.5, 0.3333, 0.4815], ["N", 0.6667, 0.6667, 0.4815], ["N", 0.8333, 1.0, 0.4815], ["N", 0.6667, 0.1667, 0.4815], ["N", 0.8333, 0.5, 0.4815], ["N", 0.0, 0.8333, 0.4815], ["N", 1.0, 0.3333, 0.4815], ["Ga", 0.1667, 0.6667, 0.4391], ["Ga", 0.3333, 1.0, 0.4391], ["Ga", 0.1667, 0.1667, 0.4391], ["Ga", 0.3333, 0.5, 0.4391], ["Ga", 0.5, 0.8333, 0.4391], ["Ga", 0.5, 0.3333, 0.4391], ["Ga", 0.6667, 0.6667, 0.4391], ["Ga", 0.8333, 1.0, 0.4391], ["Ga", 0.6667, 0.1667, 0.4391], ["Ga", 0.8333, 0.5, 0.4391], ["Ga", 0.0, 0.8333, 0.4391], ["Ga", 1.0, 0.3333, 0.4391], ["N", 0.0, 0.5, 0.4252], ["N", 0.1667, 0.8333, 0.4252], ["N", 0.0, 0.0, 0.4252], ["N", 0.1667, 0.3333, 0.4252], ["N", 0.3333, 0.6667, 0.4252], ["N", 0.3333, 0.1667, 0.4252], ["N", 0.5, 0.5, 0.4252], ["N", 0.6667, 0.8333, 0.4252], ["N", 0.5, 0.0, 0.4252], ["N", 0.6667, 0.3333, 0.4252], ["N", 0.8333, 0.6667, 0.4252], ["N", 0.8333, 0.1667, 0.4252], ["Ga", 0.0, 0.5, 0.3828], ["Ga", 0.1667, 0.8333, 0.3828], ["Ga", 0.0, 0.0, 0.3828], ["Ga", 0.1667, 0.3333, 0.3828], ["Ga", 0.3333, 0.6667, 0.3828], ["Ga", 0.3333, 0.1667, 0.3828], ["Ga", 0.5, 0.5, 0.3828], ["Ga", 0.6667, 0.8333, 0.3828], ["Ga", 0.5, 0.0, 0.3828], ["Ga", 0.6667, 0.3333, 0.3828], ["Ga", 0.8333, 0.6667, 0.3828], ["Ga", 0.8333, 0.1667, 0.3828], ["N", 0.1667, 0.6667, 0.3689], ["N", 0.3333, 1.0, 0.3689], ["N", 0.1667, 0.1667, 0.3689], ["N", 0.3333, 0.5, 0.3689], ["N", 0.5, 0.8333, 0.3689], ["N", 0.5, 0.3333, 0.3689], ["N", 0.6667, 0.6667, 0.3689], ["N", 0.8333, 1.0, 0.3689], ["N", 0.6667, 0.1667, 0.3689], ["N", 0.8333, 0.5, 0.3689], ["N", 0.0, 0.8333, 0.3689], ["N", 1.0, 0.3333, 0.3689], ["H", 0.3333, 1.0, 0.3468], ["H", 0.1667, 0.1667, 0.3468], ["H", 0.3333, 0.5, 0.3468], ["H", 0.5, 0.8333, 0.3468], ["H", 0.6667, 0.6667, 0.3468], ["H", 0.6667, 0.1667, 0.3468], ["H", 0.8333, 0.5, 0.3468], ["H", 0.0, 0.8333, 0.3468], ["H", 1.0, 0.3333, 0.3468], ["Ga", 0.0049, 0.4982, 1.0], ["Ga", 0.1663, 0.8309, 0.0009], ["Ga", 0.0076, 0.0009, 0.9989], ["Ga", 0.1676, 0.3324, 0.0024], ["Ga", 0.3355, 0.6696, 0.9994], ["Ga", 0.3373, 0.1687, 0.9998], ["Ga", 0.5052, 0.5008, 0.9997], ["Ga", 0.6623, 0.8342, 0.9989], ["Ga", 0.5016, 0.0012, 0.0017], ["Ga", 0.6658, 0.3297, 0.9977], ["Ga", 0.8373, 0.6723, 0.001], ["Ga", 0.8367, 0.1672, 0.001], ["N", 0.1679, 0.6648, 0.0145], ["N", 0.3334, 0.0004, 0.0135], ["N", 0.1708, 0.167, 0.0146], ["N", 0.3376, 0.502, 0.0127], ["N", 0.4999, 0.834, 0.0147], ["N", 0.5046, 0.3348, 0.0137], ["N", 0.6678, 0.6695, 0.0138], ["N", 0.8359, 0.9979, 0.0122], ["N", 0.6701, 0.1689, 0.0142], ["N", 0.8347, 0.4995, 0.0114], ["N", 0.003, 0.8352, 0.015], ["N", 0.0013, 0.3328, 0.0152], ["Ga", 0.167, 0.6664, 0.0563], ["Ga", 0.333, 0.0001, 0.0561], ["Ga", 0.1671, 0.166, 0.0564], ["Ga", 0.3345, 0.5009, 0.0558], ["Ga", 0.5, 0.8331, 0.0565], ["Ga", 0.5009, 0.3335, 0.0559], ["Ga", 0.6666, 0.6674, 0.056], ["Ga", 0.8338, 0.9991, 0.0554], ["Ga", 0.6673, 0.1676, 0.0563], ["Ga", 0.8332, 0.4994, 0.0552], ["Ga", 0.0005, 0.8341, 0.0566], ["Ga", 0.9999, 0.3334, 0.0569], ["N", 0.0, 0.5, 0.0701], ["N", 0.1667, 0.8333, 0.0701], ["N", 0.0, 0.0, 0.0701], ["N", 0.1667, 0.3333, 0.0701], ["N", 0.3333, 0.6667, 0.0701], ["N", 0.3333, 0.1667, 0.0701], ["N", 0.5, 0.5, 0.0701], ["N", 0.6667, 0.8333, 0.0701], ["N", 0.5, 0.0, 0.0701], ["N", 0.6667, 0.3333, 0.0701], ["N", 0.8333, 0.6667, 0.0701], ["N", 0.8333, 0.1667, 0.0701], ["Ga", 0.0, 0.5, 0.1125], ["Ga", 0.1667, 0.8333, 0.1125], ["Ga", 0.0, 0.0, 0.1125], ["Ga", 0.1667, 0.3333, 0.1125], ["Ga", 0.3333, 0.6667, 0.1125], ["Ga", 0.3333, 0.1667, 0.1125], ["Ga", 0.5, 0.5, 0.1125], ["Ga", 0.6667, 0.8333, 0.1125], ["Ga", 0.5, 0.0, 0.1125], ["Ga", 0.6667, 0.3333, 0.1125], ["Ga", 0.8333, 0.6667, 0.1125], ["Ga", 0.8333, 0.1667, 0.1125], ["N", 0.1667, 0.6667, 0.1264], ["N", 0.3333, 1.0, 0.1264], ["N", 0.1667, 0.1667, 0.1264], ["N", 0.3333, 0.5, 0.1264], ["N", 0.5, 0.8333, 0.1264], ["N", 0.5, 0.3333, 0.1264], ["N", 0.6667, 0.6667, 0.1264], ["N", 0.8333, 1.0, 0.1264], ["N", 0.6667, 0.1667, 0.1264], ["N", 0.8333, 0.5, 0.1264], ["N", 0.0, 0.8333, 0.1264], ["N", 1.0, 0.3333, 0.1264], ["Ga", 0.1667, 0.6667, 0.1688], ["Ga", 0.3333, 1.0, 0.1688], ["Ga", 0.1667, 0.1667, 0.1688], ["Ga", 0.3333, 0.5, 0.1688], ["Ga", 0.5, 0.8333, 0.1688], ["Ga", 0.5, 0.3333, 0.1688], ["Ga", 0.6667, 0.6667, 0.1688], ["Ga", 0.8333, 1.0, 0.1688], ["Ga", 0.6667, 0.1667, 0.1688], ["Ga", 0.8333, 0.5, 0.1688], ["Ga", 0.0, 0.8333, 0.1688], ["Ga", 1.0, 0.3333, 0.1688], ["N", 0.0, 0.5, 0.1827], ["N", 0.1667, 0.8333, 0.1827], ["N", 0.0, 0.0, 0.1827], ["N", 0.1667, 0.3333, 0.1827], ["N", 0.3333, 0.6667, 0.1827], ["N", 0.3333, 0.1667, 0.1827], ["N", 0.5, 0.5, 0.1827], ["N", 0.6667, 0.8333, 0.1827], ["N", 0.5, 0.0, 0.1827], ["N", 0.6667, 0.3333, 0.1827], ["N", 0.8333, 0.6667, 0.1827], ["N", 0.8333, 0.1667, 0.1827], ["Ga", 0.0, 0.5, 0.2251], ["Ga", 0.1667, 0.8333, 0.2251], ["Ga", 0.0, 0.0, 0.2251], ["Ga", 0.1667, 0.3333, 0.2251], ["Ga", 0.3333, 0.6667, 0.2251], ["Ga", 0.3333, 0.1667, 0.2251], ["Ga", 0.5, 0.5, 0.2251], ["Ga", 0.6667, 0.8333, 0.2251], ["Ga", 0.5, 0.0, 0.2251], ["Ga", 0.6667, 0.3333, 0.2251], ["Ga", 0.8333, 0.6667, 0.2251], ["Ga", 0.8333, 0.1667, 0.2251], ["N", 0.1667, 0.6667, 0.2389], ["N", 0.3333, 1.0, 0.2389], ["N", 0.1667, 0.1667, 0.2389], ["N", 0.3333, 0.5, 0.2389], ["N", 0.5, 0.8333, 0.2389], ["N", 0.5, 0.3333, 0.2389], ["N", 0.6667, 0.6667, 0.2389], ["N", 0.8333, 1.0, 0.2389], ["N", 0.6667, 0.1667, 0.2389], ["N", 0.8333, 0.5, 0.2389], ["N", 0.0, 0.8333, 0.2389], ["N", 1.0, 0.3333, 0.2389], ["H", 0.3333, 1.0, 0.261], ["H", 0.1667, 0.1667, 0.261], ["H", 0.3333, 0.5, 0.261], ["H", 0.5, 0.8333, 0.261], ["H", 0.6667, 0.6667, 0.261], ["H", 0.6667, 0.1667, 0.261], ["H", 0.8333, 0.5, 0.261], ["H", 0.0, 0.8333, 0.261], ["H", 1.0, 0.3333, 0.261], ["O", 0.3514, 0.1996, 0.96], ["Ga", 0.5073, 0.3486, 0.9373], ["O", 0.1857, 0.5871, 0.7015], ["Ga", 0.9664, 0.8391, 0.672], ["Ta", 0.454, 0.1184, 0.8483], ["Ga", 0.6771, 0.1573, 0.9418], ["Ga", 0.7832, 0.0298, 0.7715], ["O", 0.5121, 0.1792, 0.8069], ["O", 0.2518, 0.1523, 0.7501], ["O", 0.003, 0.4982, 0.6471], ["Ga", 0.2802, 0.6102, 0.7904], ["O", 0.1919, 0.2079, 0.8031], ["O", 0.3303, 0.6924, 0.96], ["O", 0.6162, 0.0077, 0.9142], ["O", 0.5159, 0.2084, 0.7517], ["Ga", 0.6523, 0.4576, 0.8674], ["Ga", 0.9529, 0.1297, 0.6729], ["Ta", 0.6484, 0.7417, 0.878], ["O", 0.1504, 0.7943, 0.8599], ["O", 0.0399, 0.4836, 0.9605], ["O", 0.967, 0.1844, 0.7724], ["O", 0.8487, 0.3116, 0.9153], ["O", 0.2759, 0.3915, 0.743], ["Ga", 0.622, 0.7263, 0.7732], ["O", 0.642, 0.0312, 0.7934], ["O", 0.9562, 0.2836, 0.6948], ["O", 0.1619, 0.4661, 0.913], ["O", 0.1395, 0.3005, 0.9631], ["O", 0.3338, 0.4788, 0.6894], ["O", 0.425, 0.2922, 0.7041], ["Ga", 0.1905, 0.1823, 0.942], ["O", 0.9642, 0.9819, 0.65], ["O", 0.1332, 0.1827, 0.6892], ["Ga", 0.4664, 0.8529, 0.9387], ["Ga", 0.6535, 0.9958, 0.6633], ["O", 0.4788, 0.6339, 0.8977], ["O", 0.2989, 0.8004, 0.9156], ["O", 0.4051, 0.9228, 0.8316], ["O", 0.5088, 0.5882, 0.746], ["O", 0.275, 0.0553, 0.8309], ["Ta", 0.8348, 0.3126, 0.7162], ["Ga", 0.3387, 0.1512, 0.7911], ["Ga", 0.8219, 0.315, 0.8416], ["O", 0.3333, 0.1671, 0.6494], ["Ga", 0.2268, 0.888, 0.8926], ["O", 0.6391, 0.2972, 0.957], ["O", 0.0832, 0.9321, 0.9068], ["O", 0.5094, 0.7334, 0.6995], ["Ga", 0.1535, 0.4969, 0.6666], ["Ta", 0.3066, 0.3038, 0.675], ["Ga", 0.8209, 0.6385, 0.7336], ["O", 0.351, 0.0015, 0.7048], ["O", 0.6843, 0.8786, 0.7471], ["O", 0.9676, 0.2815, 0.8438], ["O", 0.8115, 0.9567, 0.8809], ["O", 0.6189, 0.8187, 0.6466], ["O", 0.6192, 0.8079, 0.959], ["O", 0.9944, 0.9456, 0.7579], ["O", 0.9716, 0.4419, 0.7483], ["Ga", 0.5351, 0.8823, 0.8175], ["Ta", 0.0141, 0.323, 0.9348], ["O", 0.7753, 0.9995, 0.6921], ["O", 0.4731, 0.7103, 0.7987], ["Ga", 0.6369, 0.1928, 0.7795], ["O", 0.6862, 0.3704, 0.6471], ["O", 0.2442, 0.9491, 0.7783], ["O", 0.3412, 0.3273, 0.9166], ["Ga", 0.4694, 0.6444, 0.6637], ["O", 0.0068, 0.8139, 0.8149], ["Ga", 0.3502, 0.5833, 0.724], ["Ta", 0.1352, 0.2807, 0.8358], ["Ga", 0.8977, 0.8359, 0.7904], ["Ga", 0.8456, 0.5021, 0.6627], ["O", 0.7681, 0.8875, 0.7993], ["O", 0.2763, 0.6539, 0.752], ["O", 0.2746, 0.4196, 0.858], ["O", 0.5466, 0.5093, 0.9596], ["O", 0.6631, 0.2021, 0.6963], ["O", 0.504, 0.3048, 0.8554], ["Ga", 0.6735, 0.6858, 0.9451], ["Ga", 0.9677, 0.3524, 0.7822], ["O", 0.8406, 0.7179, 0.9621], ["Ta", 0.1443, 0.9475, 0.7408], ["O", 0.7593, 0.1916, 0.7499], ["O", 0.0385, 0.1736, 0.9167], ["O", 0.4667, 0.4836, 0.6472], ["O", 0.1352, 0.7953, 0.962], ["Ga", 0.3248, 0.9928, 0.6658], ["O", 0.1639, 0.8632, 0.6487], ["O", 0.1838, 0.6861, 0.8061], ["O", 0.9934, 0.6407, 0.9194], ["O", 0.0916, 0.1269, 0.8584], ["O", 0.1482, 0.4224, 0.7986], ["O", 0.8716, 0.4962, 0.7021], ["O", 0.4916, 0.9975, 0.6492], ["O", 0.6632, 0.1528, 0.856], ["Ga", 0.8479, 0.4778, 0.906], ["O", 0.755, 0.7401, 0.9098], ["O", 0.1541, 0.3379, 0.6475], ["O", 0.0285, 0.7255, 0.7413], ["O", 0.8208, 0.4541, 0.8646], ["O", 0.8093, 0.749, 0.7031], ["O", 0.5212, 0.0087, 0.9623], ["O", 0.0551, 0.0047, 0.96], ["Ga", 0.3153, 0.4592, 0.8967], ["O", 0.0876, 0.9238, 0.702], ["Ga", 0.6969, 0.827, 0.7101], ["Ga", 0.156, 0.2441, 0.7653], ["Ga", 0.1598, 0.6604, 0.9397], ["Ta", 0.1873, 0.8442, 0.8209], ["O", 0.8735, 0.6762, 0.6491], ["Ga", 0.0066, 0.8231, 0.9408], ["Ta", 0.4687, 0.3897, 0.7461], ["O", 0.6583, 0.4413, 0.9085], ["O", 0.3133, 0.6407, 0.6464], ["O", 0.7694, 0.6824, 0.7699], ["O", 0.819, 0.1367, 0.6458], ["O", 0.4468, 0.3563, 0.7845], ["O", 0.3852, 0.0536, 0.8858], ["Ga", 0.501, 0.1691, 0.7135], ["Ga", 0.1067, 0.6145, 0.7339], ["O", 0.6602, 0.4675, 0.7353], ["Ga", 0.998, 0.0284, 0.8899], ["Ga", 0.6848, 0.0245, 0.8772], ["O", 0.5885, 0.8566, 0.8554], ["O", 0.6679, 0.6214, 0.8539], ["O", 0.8114, 0.329, 0.8019], ["O", 0.8416, 0.1877, 0.9611]]}, "definitions": "The barrier for holes is the channel's valence edge less the insulator's, and that for electrons is the insulator's conduction edge less the channel's. By our own rule, the glass's valence edge passes over one filled level for every 20 anions, which in oxides usually puts it 0.2 to 0.7 eV under the highest, and with nitrogen can put it further. Its conduction edge passes over up to as many empty levels that are spread over fewer than ten atoms.", "run_times": ["r²SCAN and HSE06 on the channel's crystal (4 atoms): 11 s on 16 vCPUs (Intel Xeon).", "melt, quench and vibrations of the glass with PET-MAD, 6 runs (119 atoms): 1,304 to 4,100 s each on 4 vCPUs (AMD EPYC, Intel Xeon).", "r²SCAN relaxation of the glass in the DFT code, 6 runs (119 atoms): 457 to 924 s each on 16 vCPUs (AMD EPYC, Intel Xeon).", "levels of the glass in the DFT code, once with HSE06 and twice with dielectric-dependent PBE0, 6 runs (119 atoms): 410 to 1,255 s each on 16 vCPUs (AMD EPYC, Intel Xeon).", "melt and quench of the insulator on the channel with PET-MAD, 10 runs (296 atoms): 1,293 to 9,352 s each on 16 vCPUs (AMD EPYC).", "r²SCAN relaxation of the stack in the DFT code, 10 runs (386 atoms): 459 to 924 s each on 16 vCPUs (Intel Xeon)."]}